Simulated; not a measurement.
{"formula": "Sc2Rh5Sb", "space_group": "Pbam", "property": "plasma frequency and Fermi velocity", "method": {"name": "r²SCAN", "program": "The DFT code and BoltzTraP2 26.3.1", "known_error": "In our tests on 28 metals, its plasma frequencies missed the measured ones by 13% in the median and were mostly too high, most of all in the magnets Fe and FeSn, at 1.7 and 2.6 times the measured."}, "notes": ["BoltzTraP2 interpolated the bands from 368 irreducible k-points. The sums over the Fermi surface are at 300 K, without spin–orbit coupling. The plasma frequency is Drude's, unscreened. All electrons are taken to have one mean free path λ, which isn't calculated. Correlations that make electrons heavier are left out."], "structure": {"cell": {"a": 5.52, "b": 10.921, "c": 4.126}, "sites": [["Sc", "4g", 0.1815, 0.1413, 0], ["Rh", "2b", 0, 0, 0.5], ["Rh", "4g", 0.199, 0.3864, 0], ["Rh", "4h", 0.0598, 0.7481, 0.5], ["Sb", "2d", 0, 0.5, 0.5]], "relaxed_in": "r²SCAN", "starting_structure": "a calculated one from the Alexandria database"}, "values": {"plasma_frequency_eV": 2.95, "rms_fermi_velocity_1e5_m_per_s": 3.13, "resistivity_times_mean_free_path_1e-16_ohm_m2": 19.2, "lowest_plasma_frequency_eV": 2.5, "highest_plasma_frequency_eV": 3.38, "resistivity_times_mean_free_path_along_best_axis_1e-16_ohm_m2": 15.5, "resistivity_times_mean_free_path_along_worst_axis_1e-16_ohm_m2": 26.2}, "ground_state": {"method": "r²SCAN", "program": "dft", "energy_above_hull_meV_per_atom": 0, "magnetic_order": "none"}, "notes_on_the_results": {"notes": ["The plasma frequency is 3.38 eV along a, 2.90 along c and 2.50 along b, with a root mean square of 2.95. On their own k-mesh, these sums have 0.53 states per eV and atom at the Fermi level.", "The resistivity times λ is 15.5 × 10⁻¹⁶ Ω m² along a, 18.7 along c and 26.2 along b, with a harmonic mean of 19.2."]}, "run_times": {"this_property": ["r²SCAN single point with band energies, 5 runs (16 atoms, 180 k-points): from 14 s (bands at 64 k-points) to 38 s (bands at 320 k-points) on 16 vCPUs (AMD EPYC), summing to 2.3 min.", "BoltzTraP2, band interpolation and Boltzmann transport, 3 runs (16 atoms): from 2 s (9 bands, 162 irreducible k-points) to 3 s (8 bands, 368 irreducible k-points) on 4 vCPUs (AMD EPYC), summing to 8 s.", "Together these used 37 vCPU-minutes."]}}